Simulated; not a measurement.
{"property": "binding of a point defect to a dislocation", "host": "Ge", "host_structure": "diamond-cubic", "dislocation": "perfect screw dislocation", "burgers_vector": "1/2⟨110⟩, 4.02 Å long", "line": "⟨110⟩", "form": "glide set, reconstructed with a double period, which in r²SCAN lies 0.06 eV/Å above the lowest form found", "defect": "interstitial Ag", "series": ["Interstitials at the perfect screw dislocation (glide set) in Ge, by defect", "Interstitial Ag at the dislocations of Ge, by dislocation", "Interstitial Ag at the perfect screw dislocation (glide set) in diamond-cubic elements, by host"], "definition": "The defect's energy in the perfect crystal less that at its best place found at the core, each over the same cell without it, so that a positive value means attraction. The defect is defined by the atoms added and removed, and may take any shape. The main value has the Fermi level 48% of the way up each method's own gap, which is about as near to the middle as the clean cores stay neutral in HSE06, and on each side the charge that HSE06 makes stable there, among those found. The cores' own bands keep their filling.", "cell": "A periodic cell of 576 atoms, 16.1 Å long along the line, has two straight dislocations of opposite sign. Each lies 20 Å from the nearest other, and the cell was strained to cancel its mean stress, except along the line. They were begun undissociated, and the cell is too small for widely split partials. One dislocation takes the defect.", "method": "Plane-wave PAW DFT in our DFT code, at 0 K, with no vibrations or spin–orbit coupling. Every run has a cutoff of 330 eV (the middle of its fade, and below the program's default for many elements), with our DFT code's larger frozen core for Ge, and Gaussian smearing of 0.01 eV. r²SCAN relaxed the structures, at its own lattice. The values in HSE06 and a dielectric-dependent r²SCAN hybrid (5.6% exact exchange, which is 1/ε∞ in r²SCAN) are single points on those. Each supercell's energy follows our DFT code's search for lower electronic states, magnetic ones included. The reference is a perfect supercell of 576 atoms with the same length along the line. Forces are under 0.02 eV/Å, at the k-point (¼, ¼, ¼). Charged cells have Kumagai and Oba's correction, with r²SCAN's static permittivity (a mean of 17.7), and the two cells are aligned by the potential at the atoms farthest from the cores. A charge counts only where our own test finds its carriers bound to the defect, and not spread through the cell or along a core. A carrier that only a hybrid's own relaxation would trap is missed.", "search": "At the core the learned potential PET-MAD made 96 relaxations, from unlike hollows and other places and from random leaps. At each charge of the main search another learned potential relaxed 76 starts. In 144 more in all, the interstitial had changed places with a near atom. DFT relaxed 18 structures: the lowest of those, and at other charges its own lowest. The perfect crystal was searched likewise, with 9 in DFT.", "known_errors": "This kind of calculation missed its small check against measurements. In Si, r²SCAN binds neutral O 44% and neutral B 90% more strongly than measured, and neutral Au 53% more weakly, though measurements average over sites. A weaker check of sites, mostly against images of nitride alloys, passed with 9 of 10: in eight cases in GaN, AlN and diamond (four from one experiment) r²SCAN puts the solute on the observed side of the core, as its size alone would, and in GaN it picks the dislocation that gathers more Al, but not the one that gathers more Mg. Binding energies in other hosts, and the charge levels, are unchecked. In 15 repeats, a cell with 1.8 times the atoms changed r²SCAN's binding by 0.025 eV (3%) on average, and by up to 0.08 eV (20%) for a charged dopant in GaAs. In 5, a longer line changed it by 0.016 eV (1%) on average. In 29 random cases, two searches from different seeds, one twice as wide and neither with exchanges of atoms, gave main values within 0.05 eV in 25. For a vacancy and an interstitial in SiC they differed by 0.6 and 0.7 eV (19 and 66%). In 6 cases the energy at some charge differed by over 0.1 eV, so the other charges and the levels are less sure. On 67 bindings in 14 semiconductors, r²SCAN in VASP differed by 0.024 eV (2%) on average, and at most by 0.18 eV (43%), for Cu in InP. That leaves out five in which VASP ended in another spin state, and those in which it gave no value. In 58 tests of r²SCAN, PBEsol and RPBE on small cells, these settings gave forces within 0.5% of those at 600 eV with the default cores.", "doubts": ["Some of these results are doubtful; see the notes after them."], "charge": {"at_the_core": 1, "in_the_perfect_crystal": 1}, "binding_energy_eV": {"r²SCAN": 1.35, "HSE06": 1.27, "dielectric-dependent r²SCAN hybrid": 1.35}, "agreement": "All find attraction. They span 0.08 eV, or 6% of their mean size.", "by_charge": {"+1": {"r²SCAN at the core": "6 Ge at 2.57–2.97 Å, 0.0 μB", "r²SCAN in the perfect crystal": "10 Ge at 2.60–2.90 Å, 0.0 μB", "binding_eV": {"r²SCAN": 1.35, "HSE06": 1.27}}, "0": {"r²SCAN at the core": "9 Ge at 2.68–3.10 Å, 1.0 μB, but not stable while the clean core is neutral, so the core itself may hold these carriers", "r²SCAN in the perfect crystal": "5 Ge at 2.38–2.77 Å, 1.0 μB, and metastable, as freeing carriers to a band gains 1.19 eV"}, "−1": {"r²SCAN at the core": "4 Ge at 2.45–2.73 Å, 0.0 μB, but not stable while the clean core is neutral, so the core itself may hold these carriers", "r²SCAN in the perfect crystal": "5 Ge at 2.36–2.74 Å, 0.0 μB, and metastable, as freeing carriers to a band gains 0.88 eV"}, "−2": {"r²SCAN at the core": "leaves electrons in a band", "r²SCAN in the perfect crystal": "not calculated"}, "−3": {"r²SCAN at the core": "leaves electrons in a band", "r²SCAN in the perfect crystal": "not calculated"}}, "charge_levels": {"about": "Transitions between the charges that count, in eV above the perfect crystal's valence edge, so with no shallow, hydrogen-like ones. HSE06 has only the charges that r²SCAN makes stable, or nearly so, in or near its gap, at the core or in the crystal. The core's are given only within the window in which the clean core stays neutral, as judged by the clean array's bands and by opening a bond to trap two carriers.", "r²SCAN": {"crystal's_gap": 0.34, "in_the_perfect_crystal": "none found", "window": [0.05, 0.15], "at_the_core": "none found", "binding_eV_with_the_Fermi_level_at_the_window's_ends": [1.35, 1.35]}, "HSE06": {"crystal's_gap": 0.77, "in_the_perfect_crystal": "none found", "window": [0.17, 0.42], "at_the_core": "none found", "binding_eV_with_the_Fermi_level_at_the_window's_ends": [1.27, 1.27]}}, "by_place": {"about": "r²SCAN's binding at each unlike place that it relaxed, with the charge +1 there and in the perfect crystal. It leaves out 1 where the defect didn't hold that charge or the other dislocation changed, which may be lower.", "columns": ["x from the core's middle (Å)", "y", "the clean site's volume (% over the crystal's)", "nearest atoms", "binding (eV)"], "rows": [[0.7, -0.5, 5.4, "6 Ge at 2.57–2.97 Å", 1.35], [1.0, -0.1, 4.7, "8 Ge at 2.56–3.18 Å", 1.3], [-3.2, -2.3, 2.7, "9 Ge at 2.68–3.15 Å", 1.09], [-4.2, -2.0, 1.6, "9 Ge at 2.56–3.07 Å", 0.33]]}, "structures_in_r²SCAN": {"about": "Of the main states. Atoms are given in Å from the guest, with z along the line, and at the core y normal to {111}. The crystal's nearest neighbours are 2.46 Å apart. An interstitial's clean site is the six nearest atoms of the clean cell. A Löwdin charge depends on its basis, and suits only a comparison of the two places.", "clean_core": {"period_ang": 8.03, "in_8.03_ang_of_line": {"rings_of_3_4_5_or_7_atoms": {"5": 4, "7": 8}, "atoms_without_their_four_usual_neighbours": {}}, "shortest_and_longest_bonds_ang": {"Ge–Ge": [2.4, 2.64]}, "least_and_greatest_bond_angle_deg": [92, 126]}, "at_the_core": {"ang_from_the_core's_middle": 0.8, "clean_site's_Voronoi_volume_percent_over_the_crystal's": 5.4, "electron's_potential_energy_at_the_clean_site_over_the_far_atoms'_eV": 0.0, "nearest_atoms": "6 Ge at 2.57–2.97 Å", "host_atoms_that_moved_over_0.3_bonds": 0, "Lowdin_charge_e": 0.7, "moment_added_to_the_cell_muB": 0.0, "charge_correction_eV": 0.04, "atoms": ["Ag 0.00 0.00 0.00", "Ge -1.58 1.06 -1.73", "Ge -1.56 1.10 1.72", "Ge 2.19 0.79 -1.79", "Ge 0.01 -2.36 1.76", "Ge 0.16 -0.07 2.96", "Ge 0.10 -0.16 -2.96", "Ge 3.35 -0.02 0.28", "Ge 1.17 -3.18 -0.30", "Ge 2.36 0.86 2.45", "Ge 0.01 -2.55 -2.47", "Ge 2.15 3.23 -1.09", "Ge -2.29 -3.17 1.08", "Ge -1.40 3.51 1.61", "Ge -3.77 0.07 -1.63", "Ge 3.51 -2.47 -0.03", "Ge 0.96 4.11 1.05", "Ge -3.52 -2.35 -1.06", "Ge -3.70 0.09 2.32", "Ge -1.38 3.43 -2.34"]}, "in_the_perfect_crystal": {"nearest_atoms": "10 Ge at 2.60–2.90 Å", "host_atoms_that_moved_over_0.3_bonds": 0, "Lowdin_charge_e": 0.84, "moment_added_to_the_cell_muB": 0.0, "charge_correction_eV": 0.04, "atoms": ["Ag 0.00 0.00 0.00", "Ge -2.45 -0.87 0.00", "Ge 1.23 -0.87 2.12", "Ge 0.00 2.60 0.00", "Ge 1.23 -0.87 -2.12", "Ge -2.36 1.67 0.00", "Ge -1.18 -1.68 -2.05", "Ge -1.18 -1.68 2.05", "Ge 1.19 1.67 -2.05", "Ge 1.19 1.67 2.05", "Ge 2.37 -1.68 0.00"]}}, "notes_on_the_results": {"doubts": ["With the guest taken out again, the dislocation relaxed up to 0.40 eV below the clean cell in r²SCAN. In every method such a fall is taken off the binding of each state whose core has changed in that way, which the main one's hasn't. A state that is only about halfway there is unsure by the whole fall, and a level includes any difference between its two charges' falls.", "In r²SCAN the clean cell would itself take up charge at that Fermi level, so the neutral line isn't the true reference there.", "Our DFT code warned of gap_may_close in HSE06 and the dielectric-dependent r²SCAN hybrid."]}, "run_times": ["r²SCAN relaxation of the host alone in the dipole's cell, with a search for lower electronic states, in our DFT code (576 atoms): 391 s on 32 vCPUs (AMD EPYC).", "a search of a defect's sites and shapes, with the learned potential PET-MAD, 2 runs (576 atoms): 278 to 336 s each on 16 vCPUs (AMD EPYC, Intel Xeon).", "r²SCAN relaxation of the defect in the dipole's cell, with a search for lower electronic states, in our DFT code, 18 runs (577 atoms): 35 to 72 s each on one H100.", "relaxations with a learned potential, and not DFT, 14 runs (577 atoms): 5 to 24 s each on one shared H100.", "r²SCAN relaxation of the host after the guest has left, in the dipole's cell, with a search for lower electronic states, in our DFT code, 4 runs (576 atoms): 27 to 39 s each on one H100.", "HSE06 single point of the defect in the dipole's cell, with a search for lower electronic states, in our DFT code, 2 runs (577 atoms): 59 s each on one H100.", "HSE06 single point of the host alone in the dipole's cell, with a search for lower electronic states, in our DFT code (576 atoms): 47 s on one H200.", "r²SCAN relaxation of carriers that the clean core traps, in the dipole's cell, with a search for lower electronic states, in our DFT code, 2 runs (576 atoms): 489 to 642 s each on 32 vCPUs (AMD EPYC).", "dielectric-dependent r²SCAN hybrid single point of the defect in the dipole's cell, with a search for lower electronic states, in our DFT code (577 atoms): 68 s on one H100.", "dielectric-dependent r²SCAN hybrid single point of the host alone in the dipole's cell, with a search for lower electronic states, in our DFT code (576 atoms): 63 s on one H100.", "r²SCAN relaxation of the host alone in the perfect supercell, with a search for lower electronic states, in our DFT code (576 atoms): 359 s on 32 vCPUs (AMD EPYC).", "r²SCAN relaxation of the defect in the perfect supercell, with a search for lower electronic states, in our DFT code, 9 runs (577 atoms): 35 to 51 s each on one H100.", "HSE06 single point of the defect in the perfect supercell, with a search for lower electronic states, in our DFT code (577 atoms): 57 s on one H100.", "HSE06 single point of the host alone in the perfect supercell, with a search for lower electronic states, in our DFT code (576 atoms): 46 s on one H200.", "dielectric-dependent r²SCAN hybrid single point of the defect in the perfect supercell, with a search for lower electronic states, in our DFT code (577 atoms): 68 s on one H100.", "dielectric-dependent r²SCAN hybrid single point of the host alone in the perfect supercell, with a search for lower electronic states, in our DFT code (576 atoms): 62 s on one H200."]}